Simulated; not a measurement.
{"formula": "Rb2AgAuCl6", "space_group": "I4/mmm", "property": "effective masses", "method": {"name": "r²SCAN+rVV10 without spin–orbit coupling or phonons, as the bare bands' conductivity masses, averaged over each edge's carriers at 300 K", "program": "The DFT code and BoltzTraP2 26.3.1", "known_error": "We have no test on the edges of a gap that may lie between d levels, whose masses depend strongly on the functional."}, "notes": ["A carrier's mass is the harmonic mean over directions.", "The distance to the next band is the least at one k-point, among the states within 0.1 eV of the edge.", "Spin–orbit coupling on its heavy atoms can change the masses markedly.", "Values are capped at 50 mₑ. A heavier mass is only rough, and the interpolation's noise can make it far too light.", "Coordinates of k are in the reciprocal axes of the conventional cell.", "The remaining notes are on the crystal's structure and ground state.", "r²SCAN+rVV10 puts Cu's and Ag's filled d levels too high, so such a compound's gap is typically 1 to 2 eV too narrow, and can close."], "caution": "Some of these results are doubtful; see the notes after them.", "structure": {"cell": {"a": 7.106, "c": 10.839}, "sites": [["Rb", "4d", 0, 0.5, 0.25], ["Ag", "2a", 0, 0, 0], ["Au", "2b", 0, 0, 0.5], ["Cl", "4e", 0, 0, 0.2226], ["Cl", "8h", 0.2669, 0.2669, 0]], "relaxed_in": "r²SCAN+rVV10", "starting_structure": "a calculated one from the Open Quantum Materials Database"}, "values": {"electron_mass_mₑ": 0.35, "electron_masses_by_direction_mₑ": {"in the ab plane": 0.23, "along c": "over 50"}, "electron_density_of_states_mass_mₑ": 2.2, "effective_density_of_conduction_states_at_300_K_per_cm3": 8.1e+19, "conduction_bottom_at": "near k = (0.5, 0, 0)", "distance_to_the_next_conduction_band_eV": 3.5, "hole_mass_mₑ": 0.51, "hole_masses_by_direction_mₑ": {"in the ab plane": 0.6, "along c": 0.39}, "hole_density_of_states_mass_mₑ": 1.5, "effective_density_of_valence_states_at_300_K_per_cm3": 4.4e+19, "valence_top_at": "near k = (0.28, 0, 0)", "distance_to_the_next_valence_band_eV": 1.32}, "ground_state": {"method": "r²SCAN+rVV10", "program": "dft", "energy_above_hull_meV_per_atom": 0, "magnetic_order": "none"}, "notes_on_the_results": {"notes": ["Electrons, whose edge lies at a point near k = (0.5, 0, 0): 0.23 mₑ in the ab plane and 64 along c, with a harmonic mean of 0.35. Their density-of-states mass, with all bands and valleys, is 2.19 mₑ. At the edge's own wavevector, the next band lies 3.95 eV higher. Among the states within 0.1 eV of the edge, that vertical distance falls to about 3.50 eV.", "The gap of these bands, 0.33 eV, is well under HSE06's with spin–orbit coupling, 0.88, so a light band's mass is probably too light."]}, "run_times": {"this_property": ["r²SCAN+rVV10 single point with band energies, 2 runs (10 atoms, 72 k-points): 12 s (bands at 2 k-points) and 16 s (bands at 27 k-points) on 4 vCPUs (Intel Xeon).", "r²SCAN+rVV10 single point with band energies, 5 runs (10 atoms, 72 k-points): from 8 s (bands at 154 k-points) to 18 s (bands at 320 k-points) on 16 vCPUs (AMD EPYC), summing to 54 s.", "BoltzTraP2, band interpolation and Boltzmann transport (10 atoms, 2 bands, 655 irreducible k-points): 11 s on 4 vCPUs (AMD EPYC).", "Together these used 17 vCPU-minutes."]}}